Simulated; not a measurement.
{"formula": "Li2ScAsSe4", "space_group": "P2/m", "property": "relaxed structure and formation energy", "method": {"name": "r²SCAN", "program": "dft", "known_error": "On compounds other than oxides and halides in our tests, it missed measured formation enthalpies by 0.06 eV per atom and volumes by 1.6% on average. Its competing phases and elements may have used any of our builds. Put on one zero, their energies agreed within 0.13 meV per atom in nine of ten, but about one magnetic run in fifty ended in another state."}, "notes": ["A learned potential took the relaxation's first steps, and DFT finished it. No distortion of lower symmetry was looked for, except any that an order of spins or orbitals brings, so the crystal may be unstable against one.", "The hull is built from a list of measured and predicted phases of these elements, in the same method. Most of those were relaxed by a learned potential and then loosely by DFT, which in a few left the potential's cell as it was.", "In our tests the cohesive energies of 22 transition metals missed by 0.4 eV per atom on average, and a compound carries its elements' errors in proportion.", "A label such as Li1 counts that element's sites, in the structure's order.", "Our list of phases has no other structure of this formula, so none was compared.", "The gap in r²SCAN is typically 20 to 30% too narrow, by our tests."], "values": {"formation_energy_eV_per_atom": -1.195, "energy_above_hull_meV_per_atom": 40, "cohesive_energy_eV_per_atom": 3.72, "band_gap_eV": 1.38, "gap_is_direct": false, "least_direct_gap_eV": 1.82, "density_g_per_cm3": 4.52, "volume_Å3_per_atom": 20.66, "magnetic_order": "none", "dimensions_of_bonding": 3, "is_polar": false, "nearest_neighbours_Å": {"As–Se": 2.69, "Sc–Se": 2.71, "Li–Se": 2.78}, "neighbours": {"Li1": "6 Se (4 at 2.78 and 2 at 2.80 Å) [LiSe₆ octahedron]", "Li2": "6 Se at 2.78 Å [LiSe₆ octahedron]", "Sc": "6 Se at 2.71 Å [ScSe₆ octahedron]", "As": "6 Se (2 at 2.69 and 4 at 2.70 Å) [AsSe₆ octahedron]", "Se1": "1 As at 2.69 Å, 2 Sc at 2.71 Å and 3 Li (2 at 2.78 and 1 at 2.80 Å)", "Se2": "2 As at 2.70 Å, 1 Sc at 2.71 Å and 3 Li at 2.78 Å"}, "shortest_distances_of_other_pairs_Å": {"Li–Li": 3.85, "Sc–Sc": 3.85, "Li–Sc": 3.89}, "lowest_mixture_of_other_formulas": [{"formula": "LiAsSe2", "space_group": "Cc", "share_of_atoms": 0.5, "formation_energy_eV_per_atom": -0.638, "structure_is_from": "the Materials Project"}, {"formula": "LiScSe2", "space_group": "R-3m", "share_of_atoms": 0.5, "formation_energy_eV_per_atom": -1.831, "structure_is_by_analogy": true}], "energy_above_that_mixture_meV_per_atom": 40}, "structure": {"cell": {"a": 6.713, "b": 3.853, "c": 6.766, "beta": 109.2}, "sites": [["Li", "1a", 0, 0, 0], ["Li", "1e", 0.5, 0.5, 0], ["Sc", "1f", 0, 0.5, 0.5], ["As", "1g", 0.5, 0, 0.5], ["Se", "2m", 0.2489, 0, 0.7392], ["Se", "2n", 0.2539, 0.5, 0.2601]], "relaxed_in": "r²SCAN", "before_relaxation": {"source": "a calculated one from the Alexandria database", "space_group": "P2/m", "cell": {"a": 6.741, "b": 3.869, "c": 6.776, "beta": 109.23}, "sites": [["Li", "1a", 0, 0, 0], ["Li", "1e", 0.5, 0.5, 0], ["Sc", "1f", 0, 0.5, 0.5], ["As", "1g", 0.5, 0, 0.5], ["Se", "2m", 0.249, 0, 0.7406], ["Se", "2n", 0.2538, 0.5, 0.2586]]}}, "notes_on_the_results": {"notes": ["Through its 6 Se, Li1 shares edges with 6 Li, 4 Sc and 2 As, and corners with 6 As. Through its 6 Se, Li2 shares edges with 6 Li, 2 Sc and 4 As, and corners with 6 Sc. Through its 6 Se, Sc shares edges with 6 Li, 2 Sc and 4 As, and corners with 6 Li. Through its 6 Se, As shares edges with 6 Li, 4 Sc and 2 As, and corners with 6 Li.", "The formation energy is relative to bcc Li, hcp Sc (ferromagnetic in r²SCAN, unlike the real metal; the moments lower that metal by about 40 meV per Sc atom), black As (not its usual form) and trigonal Se.", "No moments survive from a start with parallel spins.", "The band gap is indirect, from the zone-boundary point k = (0, 0.5, 0) to the zone-boundary point k = (0.5, 0, 0). The least direct gap lies at the zone-boundary point k = (0.5, 0, 0). Here k is in the reciprocal axes of the conventional cell."]}, "run_times": {"relaxation_and_ground_state": ["The learned potential PET-MAD, first guess at the structure, which DFT may not use (8 atoms): 11 s on 4 vCPUs (AMD EPYC).", "r²SCAN single point, 2 runs (8 atoms): 11 s (54 k-points, spin-polarised) and 15 s (240 k-points) on 4 vCPUs (Intel Xeon).", "r²SCAN relaxation (8 atoms, 54 k-points, 4 steps): 13 s on 4 vCPUs (Intel Xeon).", "r²SCAN single point with band energies, 3 runs (8 atoms, 54 k-points): from 9 s (bands at 36 k-points) to 17 s (bands at 125 k-points) on 4 vCPUs (Intel Xeon), summing to 35 s.", "Together these used 5.7 vCPU-minutes."]}}